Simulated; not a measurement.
{"formula": "CaAl2SiO6", "space_group": "Cc", "property": "point defect", "of": {"defect": "O vacancy", "site": ["O", "4a", 0.3719, 0.2226, 0.0802]}, "method": {"name": "DD-RSH-CAM supercell at one k-point, with the atoms held where r²SCAN left them after a search in PBEsol, and corrected for its size", "program": "VASP 6.6.1, with our DFT code for the band gap and the permittivities, and pydefect 0.10.1 for the correction", "known_error": "Seven anion vacancies' levels were 0.2 eV from measured ones on average."}, "notes": ["Charges from +2 to 0 were calculated, in a supercell of 80 atoms whose images lie 9.6 Å apart. There, at one mean-value k-point, away from Γ, VASP relaxed ten defect structures with PBEsol, and then, with r²SCAN, the best at each charge that the defect held. A relaxation stops, often at its first step in the second functional, once it is predicted to gain under 4 meV more in the first or 8 meV in the second, and that gain is counted. One that runs out of steps may have up to 50 meV left. The size correction (after Kumagai and Oba) uses a static permittivity of 8.5 to 9.5 by axis. Of three sites it is on the one that is lowest at a charge of +2, by 0.86 and 1.37 eV in PBEsol. Its other charges were started only there, and on another site its levels may differ. Of the six sites that O has, only three were calculated.", "Only the nearest neighbours are listed, so longer bonds may be left out.", "The remaining notes are on the crystal's structure and ground state.", "The gap in r²SCAN is typically 20 to 30% too narrow, by our tests."], "caution": "Some of these results are doubtful; see the notes after them.", "structure": {"cell": {"a": 9.631, "b": 8.631, "c": 5.268, "beta": 105.91}, "sites": [["Ca", "4a", 0, 0.1866, 0], ["Al", "4a", 0.0081, 0.4107, 0.5208], ["Al", "4a", 0.2972, 0.402, 0.9695], ["Si", "4a", 0.2223, 0.0963, 0.5418], ["O", "4a", 0.1065, 0.4266, 0.8833], ["O", "4a", 0.1402, 0.2576, 0.4626], ["O", "4a", 0.1626, 0.0111, 0.7714], ["O", "4a", 0.3737, 0.4742, 0.7329], ["O", "4a", 0.3719, 0.2226, 0.0802], ["O", "4a", 0.3973, 0.0898, 0.634]], "relaxed_in": "r²SCAN", "starting_structure": "a calculated one from the Materials Project"}, "values": {"host_band_gap_eV": 8.71, "stable_charges": [2, 1, 0], "further_charges_may_be_stable": true, "transition_levels": [{"charges": "+2/+1", "above_valence_band_eV": 5.5, "below_conduction_band_eV": 3.21}, {"charges": "+1/0", "above_valence_band_eV": 5.5, "below_conduction_band_eV": 3.21}]}, "ground_state": {"method": "r²SCAN", "program": "our DFT code", "energy_above_hull_meV_per_atom": 56, "magnetic_order": "none"}, "notes_on_the_results": {"notes": ["VASP then ran DD-RSH-CAM on three of the defect's structures and on the perfect cell, with the atoms held. Those are the states that were stable in r²SCAN or might become so, and the hybrid hasn't tested any other charge. The valence-band top is the perfect cell's highest level, moved by r²SCAN's step from its k-point to the true top, and the gap of 8.7 eV is DD-RSH-CAM's by our DFT code. DD-RSH-CAM's share of exact exchange falls from 100% at short range to 33% at long range, which is the inverse of the crystal's electronic permittivity, and is half way between at 0.3 Å.", "As the Fermi level rises through the gap, the defect's charge seems to go from +2 to +1, then 0. (+2/+1) lies 5.50 eV above the valence-band top and 3.21 eV below the conduction-band bottom. (+1/0) lies 5.50 eV above the valence-band top and 3.21 eV below the conduction-band bottom. No negative state was found to be stable in the gap.", "Counting from the valence-band top, the study from r²SCAN's energies, in HSE06's gap of 6.6 eV, has (+2/+1) at 3.85 eV; (+1/0) at 4.03 eV. That puts (+2/+1) 2.79 eV and (+1/0) 2.62 eV below HSE06's conduction-band bottom.", "At a charge of +2, one Al atom nearby moves 1.1 Å away from the site, and then has 4 O at 1.69 to 1.94 Å. At a charge of +1, with one unpaired electron and 35% of the atoms' spin on one Al, its 2 nearest Al (at first 1.74 to 1.83 Å away) move about 0.15 Å outwards. At a charge of 0, its 2 nearest Al (at first 1.74 to 1.83 Å away) move by up to 0.2 Å inwards.", "No run was made at a negative charge, since the search stops where PBEsol shows no level of the defect's own for more electrons, so such a state isn't ruled out.", "The study in r²SCAN has these doubts, which the hybrid hasn't tested. A separate search, for the crystal's neutral vacancies, which our DFT code relaxed from a learned potential's guesses, found this defect lower, with a formation energy at the valence-band top of 1.14 eV at a charge of 0, though perhaps on another site. So a stable charge or a level may be missing or wrong here.", "The charge +1 is stable by only 0.01 eV, which is within this method's error, so it may not be stable at all. In our tests on nine oxides of Zn, Cd or main-group metals, DD-RSH-CAM's gap was always wider than the measured one, by 0.7 eV on average. So this gap may be too wide, and levels may lie nearer one edge or both than is given.", "The remaining notes are on the crystal's structure and ground state.", "Another structure of this formula, one from the Materials Project in space group C2, lies 36 meV per atom below the crystal."]}, "run_times": {"this_property": ["Our DFT code, r²SCAN DFPT permittivity and Born charges with their ground state (20 atoms, 45 k-points, further k-points of its own for the field's response): 16 s on 16 vCPUs (AMD EPYC).", "Our DFT code, RPA@r²SCAN dielectric matrix at one q-point with its ground state (20 atoms, 3 k-points, 878 empty bands, 150 eV screening cutoff): 14 s on 16 vCPUs (AMD EPYC).", "Our DFT code, DD-RSH-CAM single point (20 atoms, 30 k-points): 54 s on 16 vCPUs (Intel Xeon).", "Our DFT code, DD-RSH-CAM's screened stand-in single point with band energies (20 atoms, 30 k-points, bands at 1 k-point): 2.3 min on 16 vCPUs (Intel Xeon).", "Our DFT code, r²SCAN single point (20 atoms, 45 k-points): 17 s on 4 vCPUs (Intel Xeon).", "Our DFT code, HSE06 single point with band energies (20 atoms, 30 k-points, bands at 1 k-point): 30 s on 16 vCPUs (AMD EPYC).", "Our DFT code, r²SCAN single point with band energies (20 atoms, 90 k-points, bands at 4 k-points): 17 s on 4 vCPUs (Intel Xeon).", "Our DFT code, r²SCAN DFPT Γ-point phonons, permittivity and Born charges with their ground state (20 atoms, 45 k-points, further k-points of its own for the field's response): 30 s on 16 vCPUs (AMD EPYC).", "pydefect, finite-size charge corrections, 10 runs: 2 to 5 s each on 4 vCPUs, summing to 29 s.", "Its runs, timed or not, include those on the perfect crystal, and the semilocal search for the defect's structures."]}}